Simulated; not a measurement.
{"formula": "TiNbMnRh", "space_group": "P4mm", "property": "plasma frequency and Fermi velocity", "method": {"name": "r²SCAN", "program": "The DFT code and BoltzTraP2 26.3.1", "known_error": "In our tests on 28 metals, its plasma frequencies missed the measured ones by 13% in the median and were mostly too high, most of all in the magnets Fe and FeSn, at 1.7 and 2.6 times the measured."}, "notes": ["BoltzTraP2 interpolated the bands from 2640 irreducible k-points. The sums over the Fermi surface are at 300 K, without spin–orbit coupling. The plasma frequency is Drude's, unscreened. All electrons are taken to have one mean free path λ, which isn't calculated. Correlations that make electrons heavier are left out.", "These are the figures of the magnetic order that is given, and can change much with that order.", "The remaining notes are on the crystal's structure and ground state.", "r²SCAN can give a metal moments that are too large, or that the real one lacks, and can choose the wrong order."], "structure": {"cell": {"a": 2.935, "c": 7.099}, "sites": [["Ti", "1a", 0, 0, 0], ["Nb", "1a", 0, 0, 0.5043], ["Mn", "1b", 0.5, 0.5, 0.2355], ["Rh", "1b", 0.5, 0.5, 0.7765]], "relaxed_in": "r²SCAN", "starting_structure": "a calculated one from the Alexandria database"}, "values": {"plasma_frequency_eV": 3.2, "rms_fermi_velocity_1e5_m_per_s": 3.63, "resistivity_times_mean_free_path_1e-16_ohm_m2": 19.0, "lowest_plasma_frequency_eV": 1.14, "highest_plasma_frequency_eV": 3.84, "resistivity_times_mean_free_path_along_best_axis_1e-16_ohm_m2": 13.2, "resistivity_times_mean_free_path_along_worst_axis_1e-16_ohm_m2": 147}, "ground_state": {"method": "r²SCAN", "program": "dft", "energy_above_hull_meV_per_atom": 89, "magnetic_order": "antiferromagnetic"}, "notes_on_the_results": {"notes": ["The plasma frequency is 3.84 eV in the ab plane and 1.14 along c, with a root mean square of 3.20. On their own k-mesh, these sums have 0.46 states per eV and atom at the Fermi level.", "The resistivity times λ is 13.2 × 10⁻¹⁶ Ω m² in the ab plane and 147 along c, with a harmonic mean of 19.0."]}, "run_times": {"this_property": ["r²SCAN single point with band energies, 13 runs (8 atoms, 864 k-points, spin-polarised): from 15 s (bands at 77 k-points) to 85 s (bands at 429 k-points) on 16 vCPUs, summing to 7.4 min.", "BoltzTraP2, band interpolation and Boltzmann transport, 5 runs (8 atoms, 12 bands): from 5 s (77 irreducible k-points) to 54 s (2,640 irreducible k-points) on 4 vCPUs (AMD EPYC), summing to 82 s.", "Together these used 2.1 vCPU-hours."]}}